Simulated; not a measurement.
{"formula": "LuVO4", "space_group": "I4_1/a", "property": "point defect", "of": {"defect": "Mo on V's site"}, "method": {"name": "DD-RSH-CAM supercell at one k-point, with the atoms held where r²SCAN left them after a search in PBEsol, and corrected for its size", "program": "VASP 6.6.1, with our DFT code for the band gap and the permittivities, and pydefect 0.10.1 for the correction", "known_error": "Seventeen donors' levels were 0.19 eV from measured ones on average, but the six deeper than 0.1 eV were 0.4 off and the worst 1.7."}, "notes": ["Charges from +1 to −1 were calculated, in a supercell of 60 atoms whose images lie 9.6 Å apart. There, at one mean-value k-point, away from Γ, VASP relaxed seven defect structures with PBEsol, and then, with r²SCAN, the best at each charge that the defect held. A relaxation stops, often at its first step in the second functional, once it is predicted to gain under 4 meV more in the first or 8 meV in the second, and that gain is counted. One that runs out of steps may have up to 50 meV left. The size correction (after Kumagai and Oba) uses a static permittivity of 12.2 to 17.7 by axis.", "Only the nearest neighbours are listed, so longer bonds may be left out.", "The remaining notes are on the crystal's structure and ground state.", "A real form can lie above another if it is made at high pressure or temperature. DFT can also misrank two forms, as r²SCAN puts rutile above anatase, and hcp Co above bcc.", "In our tests on thirteen oxides of pentavalent V, the gap in r²SCAN was from 13% narrower than the measured one to 30% wider, and more often wider."], "caution": "Some of these results are doubtful; see the notes after them.", "values": {"host_band_gap_eV": 5.36, "stable_charges": [1, 0], "further_charges_may_be_stable": true, "transition_levels": [{"charges": "+1/0", "above_valence_band_eV": 3.81, "below_conduction_band_eV": 1.56}]}, "structure": {"origin_choice": 2, "cell": {"a": 4.97, "c": 10.991}, "sites": [["Lu", "4a", 0, 0.25, 0.125], ["V", "4b", 0, 0.25, 0.625], ["O", "16f", 0.1502, 0.006, 0.2938]], "relaxed_in": "r²SCAN", "starting_structure": "a calculated one from the Materials Project"}, "ground_state": {"method": "r²SCAN", "program": "our DFT code", "energy_above_hull_meV_per_atom": 21, "magnetic_order": "none"}, "notes_on_the_results": {"notes": ["VASP then ran DD-RSH-CAM on three of the defect's structures and on the perfect cell, with the atoms held. Those are the states that were stable in r²SCAN or might become so, with any other spin that lay lowest in PBEsol but that neither of the two could hold, and the hybrid hasn't tested any other charge. The valence-band top is the perfect cell's highest level, moved by r²SCAN's step from its k-point to the true top, and the gap of 5.4 eV is DD-RSH-CAM's by our DFT code. DD-RSH-CAM's share of exact exchange falls from 100% at short range to 21% at long range, which is the inverse of the crystal's electronic permittivity, and is half way between at 0.3 Å. Where a band edge is made of d levels whose shell isn't full, DD-RSH-CAM's gap can be far too wide: by 1 to 3 eV in the monoxides from MnO to NiO (Liu et al., 2020, J. Phys.: Condens. Matter 32, 015502). In our tests it is 0.7 eV too wide in TiO₂, whose shell is empty, and in LiCoO₂, whose cobalt has no moment, it is 6.5 eV where HSE06 gives 4.2.", "As the Fermi level rises through the gap, the defect's charge goes from +1 to 0. (+1/0) lies 3.81 eV above the valence-band top and 1.56 eV below the conduction-band bottom. No negative state was found to be stable in the gap (but no starting structure put a second electron into the first one's distortion).", "Counting from the valence-band top, the study from r²SCAN's energies, in HSE06's gap of 4.2 eV, has (+1/0) at 3.27 eV. That puts (+1/0) 0.90 eV below HSE06's conduction-band bottom. That study's energy at a charge of 0 isn't plain r²SCAN's, whose self-interaction tends to spread a carrier. The trapped electron's energy is taken from its orbital, as calculated in the same structure without that carrier.", "At a charge of +1, it has 4 O at 1.77 Å, where V had 4 O at 1.72 Å. At a charge of 0, with one unpaired electron and 84% of the atoms' spin on one Mo, it has 4 O at 1.83 Å, where V had 4 O at 1.72 Å.", "With self-interaction taken out, the study in r²SCAN traps an electron 0.90 eV from the conduction-band bottom, at a charge of 0. Methods can differ by half an eV or more on such a carrier, even on one structure.", "Where Mo has a partly filled d or f shell, its levels are less sure, since its structures and spins come from semilocal functionals, and a hybrid too can misplace such a shell. At a charge of −1 the extra electrons spread widely from each of the search's usual starting structures that settled in PBEsol, whose conduction band lies too low. So two distorted starting structures were relaxed again at a k-point where that band lies 0.11 eV higher. None gave a settled structure with those electrons localised in the gap. A DX centre isn't ruled out.", "The remaining notes are on the crystal's structure and ground state.", "The crystal's relaxation began in space group C2/c with 12 atoms in the primitive cell, and ended within 0.03 Å of the higher symmetry of space group I4_1/a.", "The crystal lies 21 meV per atom above another structure of this formula, a measured one (COD 9013518) in space group I4_1/amd."]}, "run_times": {"this_property": ["Our DFT code, r²SCAN DFPT permittivity and Born charges with their ground state (12 atoms, 128 k-points, further k-points of its own for the field's response): 8 s on 16 vCPUs (AMD EPYC).", "Our DFT code, RPA@r²SCAN dielectric matrix at one q-point with its ground state (12 atoms, 9 k-points, 1,218 empty bands, 150 eV screening cutoff): 23 s on 16 vCPUs (AMD EPYC).", "Our DFT code, DD-RSH-CAM single point (12 atoms, 75 k-points): 35 s on 16 vCPUs (AMD EPYC).", "Our DFT code, DD-RSH-CAM's screened stand-in single point with band energies (12 atoms, 75 k-points, bands at 2 k-points): 51 s on 16 vCPUs (AMD EPYC).", "Our DFT code, r²SCAN single point (12 atoms, 75 k-points): 6 s on 4 vCPUs (AMD EPYC).", "Our DFT code, HSE06 single point with band energies (12 atoms, 75 k-points, bands at 2 k-points): 39 s on 16 vCPUs (AMD EPYC).", "Our DFT code, r²SCAN single point with band energies (12 atoms, 128 k-points, bands at 4 k-points): 9 s on 4 vCPUs (AMD EPYC).", "Our DFT code, r²SCAN DFPT Γ-point phonons, permittivity and Born charges with their ground state (12 atoms, 128 k-points, further k-points of its own for the field's response): 24 s on 16 vCPUs (AMD EPYC).", "pydefect, finite-size charge corrections, 13 runs: 2 s each on 4 vCPUs, summing to 26 s.", "Its runs, timed or not, include those on the perfect crystal, and the semilocal search for the defect's structures."]}}